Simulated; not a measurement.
{"formula": "Rb4K2BiSb", "space_group": "P-6m2", "property": "refractive index and optical absorption", "method": {"name": "r²SCAN with spin–orbit coupling, by independent particles, with the shift that would give HSE06's gap without the coupling, and without excitons, local fields or phonons", "program": "dft", "known_error": "In our tests it missed 15 measured gaps of compounds of Tl, Pb or Bi by 0.4 eV on average, mostly too low, and eight refractive indices were 4% too high."}, "notes": ["Each transition is smeared by 0.1 eV, which limits how well an onset is placed.", "The remaining notes are on the crystal's structure and ground state.", "The ground state's two gaps alone don't show whether spin–orbit coupling has inverted the bands.", "Without spin–orbit coupling, the gap in r²SCAN+rVV10 of a compound of Pb, Bi or Po can be far wider than the real one, as it is in PbTe and Bi₂Te₃.", "With spin–orbit coupling a gap in r²SCAN+rVV10 is usually too narrow, unless the bands are inverted, so it needn't be nearer the real one than the gap without."], "caution": "Some of these results are doubtful; see the notes after them.", "values": {"refractive_index_at_long_wavelengths": 2.79, "electronic_permittivity": 7.79, "refractive_index_at_589_nm": 2.61, "refractive_index_at_589_nm_by_polarisation": {"across c": 2.56, "along c": 2.7}, "birefringence_at_long_wavelengths": 0.138, "birefringence_at_589_nm": 0.145, "abbe_number": null, "onset_of_direct_absorption_at_1_per_μm_eV": 0.53, "onset_above_band_gap_eV": 0.24, "onset_of_direct_absorption_at_10_per_μm_eV": 1.53, "direct_absorption_at_589_nm_per_μm": 24, "efficiency_of_an_ideal_solar_cell_0.5_μm_thick_by_direct_absorption_percent": 4.4}, "structure": {"cell": {"a": 6.172, "c": 11.324}, "sites": [["Rb", "2g", 0, 0, 0.3362], ["Rb", "2h", "1/3", "2/3", 0.1681], ["K", "1e", "2/3", "1/3", 0], ["K", "1f", "2/3", "1/3", 0.5], ["Bi", "1a", 0, 0, 0], ["Sb", "1d", "1/3", "2/3", 0.5]], "relaxed_in": "r²SCAN+rVV10", "starting_structure": "a calculated one from the Open Quantum Materials Database"}, "ground_state": {"method": "r²SCAN+rVV10", "program": "dft", "energy_above_hull_meV_per_atom": 3, "magnetic_order": "none"}, "notes_on_the_results": {"notes": ["Every transition is moved up by 0.10 eV, which without the coupling would make the least direct gap 0.64 eV, as in HSE06. The coupling narrows r²SCAN's least direct gap by 0.35 eV, to 0.19 eV, which the shift makes 0.29 eV. The band gap is taken as 0.29 eV too, since the change in r²SCAN's would leave the one in HSE06 at 0.31 eV, above that direct gap.", "The absorption at 589 nm is rough: near that height above the edge, a sum on this k-mesh without the coupling is up to 80% off the converged absorption. The absorption that is given below without the coupling is the converged one.", "The polarisations' onsets lie close together: their spread, from where one reaches 1 per μm to where all do, is 0.06 eV.", "Up to 7 eV, the mean ε₂, smoothed by 0.1 eV, has peaks of 6.0 at 2.2 eV, 7.2 at 3.3 eV and 2.3 at 6.4 eV.", "Light of 589 nm lies above the direct gap, so the index there is the real part of a complex one, which we haven't tested and which can change fast with the wavelength. The mean index doesn't rise from 656 nm to 486, where it is 2.61 and 2.44, so it has no Abbe number.", "Sunlight (AM1.5G) offers 69.0 mA/cm² above the band gap of 0.29 eV, of which a film 500 nm thick on a mirror, with no reflection at its front, absorbs 64.7. With only the radiative loss of a perfect absorber with that gap, a film's efficiency would be 4.4%.", "Without the coupling, by the same functional and shift, absorption would reach 1 per μm at 0.80 eV, which is 0.22 eV above its band gap of 0.58 eV; the spread between polarisations would be 0.10 eV; at 589 nm the absorption would be 31 per μm and the index 2.70; a film's efficiency would be 16.0%.", "The coupling could be strong enough here to have inverted the bands, which this crystal's symmetry wouldn't show. If it has, this isn't an ordinary insulator's spectrum."]}, "run_times": {"this_property": ["r²SCAN single point, 2 runs (8 atoms): 6 s (32 k-points) and 11 s (144 k-points) on 4 vCPUs (AMD EPYC).", "r²SCAN single point with band energies, 2 runs (8 atoms, 75 k-points): 11 s (bands at 19 k-points) and 35 s (bands at 56 k-points) on 4 vCPUs.", "HSE06 single point with band energies (8 atoms, 75 k-points, bands at 5 k-points): 27 s on 16 vCPUs (AMD EPYC).", "r²SCAN+SOC single point with band energies (8 atoms, 75 k-points, with a search for the band edges over many further k-points): 11 s on 16 vCPUs (AMD EPYC).", "r²SCAN+SOC ground state and band symmetries (8 atoms, 4×4×4 k-mesh): 69 s on 16 vCPUs (Intel Xeon).", "r²SCAN+SOC single point with independent-particle optics (8 atoms, 81 k-points, 5,184-point k-mesh for the optics, 208 bands): 4.3 min on 16 vCPUs (AMD EPYC).", "r²SCAN single point with independent-particle optics (8 atoms, 81 k-points, 5,184-point k-mesh for the optics, 104 bands): 57 s on 16 vCPUs (AMD EPYC).", "r²SCAN single point with independent-particle optics (8 atoms, 144 k-points, 104 bands, k·p interpolation between the k-points): 47 s on 4 vCPUs (AMD EPYC).", "Together these used 2.0 vCPU-hours."]}}